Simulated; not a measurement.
{"series": "On α-AlF₃(01-12) with one added AlF₃ unit, one Al atom takes one NH₂ after another", "what_changes": "their number", "about": "These values are gathered from the members' own records, and the series may have further members that aren't given here. A pair of members is compared in the methods that have both. The methods disagree on it if two put it in opposite orders, each by more than any stated margin, and it's otherwise too close to tell if one is within that margin. Signs are counted likewise. A percentage is null where the mean size is within the margin. Agreement between methods doesn't show that they're right.", "quantities": [{"quantity": "the energy to take up the last ligand from its acid, in eV", "methods_and_checks": ["A model of a step in thermal atomic layer etching. Materials and reagents are varied systematically, so this pair needn't be a known or workable etch. Each value is the energy of its equation's right side less the left, so a large positive one is a very unfavourable step. What isn't in square brackets is a gas. Each gas is the one written molecule, though some would condense or form dimers, as those of Al and Ga do strongly. Plane-wave PAW DFT, with no zero-point terms. Learned potentials proposed the structures, r²SCAN+rVV10 converged them, and any other method is a single point on those. RPBE has no dispersion term, so can put a state that dispersion binds, as it does a large adsorbed molecule, far too high. This sort missed our check against the temperatures at which chlorosilanes and TiCl₄ begin to etch fluoride powders, which tests only an order. Over 17 cases, the energy of an atom's whole removal from one flat face in r²SCAN+rVV10 put 28 of 38 like pairs (74%) in the measured order, where the mark was 75% and chance gives 50%. Those cases rest on seven slabs, and no other ligand or sort of surface was tested. With two or more ligands on the atom, one search alone can miss a far lower form. "], "members": [{"member": "1", "note": "[surface] + NH₃ → [Al with 1 NH₂] + HF. With 1 NH₂, the Al atom has moved 3.4 Å from its site.", "r²SCAN+rVV10": 0.17, "HSE06-D3(BJ)": 0.08, "rev-vdW-DF2": 0.09, "RPBE": 0.26, "ωB97M-V": 0.11}, {"member": "2", "note": "[Al with 1 NH₂] + NH₃ → [Al with 2 NH₂] + HF. With 1 NH₂, the Al atom has moved 3.4 Å from its site. With 2 NH₂, the Al atom has moved 3.4 Å from its site.", "r²SCAN+rVV10": 0.55, "HSE06-D3(BJ)": 0.42, "rev-vdW-DF2": 0.48, "RPBE": 0.59, "ωB97M-V": 0.49}, {"member": "3", "note": "[Al with 2 NH₂] + NH₃ → [Al with 3 NH₂] + HF. With 2 NH₂, the Al atom has moved 3.4 Å from its site. With 3 NH₂, the Al atom has moved 3.5 Å from its site.", "r²SCAN+rVV10": 0.64, "HSE06-D3(BJ)": 0.5, "rev-vdW-DF2": 0.55, "RPBE": 0.67, "ωB97M-V": 0.57}], "agreement": {"margin": 0.03, "all methods but RPBE": {"on_each_member's_sign": {"agree": 3, "disagree": 0}, "on_each_pair's_order": {"agree": 3, "disagree": 0}}, "all methods": {"on_each_member's_sign": {"agree": 3, "disagree": 0}, "on_each_pair's_order": {"agree": 3, "disagree": 0}}, "HSE06-D3(BJ) against r²SCAN+rVV10": {"on_each_member's_sign": {"agree": 3, "disagree": 0}, "on_each_pair's_order": {"agree": 3, "disagree": 0}, "mean_difference": -0.12, "mean_absolute_difference_as_percent_of_the_mean_size": 26.5, "mean_absolute_difference_in_changes_between_members_as_percent_of_their_mean_size": 10.6}, "rev-vdW-DF2 against r²SCAN+rVV10": {"on_each_member's_sign": {"agree": 3, "disagree": 0}, "on_each_pair's_order": {"agree": 3, "disagree": 0}, "mean_difference": -0.08, "mean_absolute_difference_as_percent_of_the_mean_size": 17.6, "mean_absolute_difference_in_changes_between_members_as_percent_of_their_mean_size": 4.3}, "ωB97M-V against r²SCAN+rVV10": {"on_each_member's_sign": {"agree": 3, "disagree": 0}, "on_each_pair's_order": {"agree": 3, "disagree": 0}, "mean_difference": -0.0633, "mean_absolute_difference_as_percent_of_the_mean_size": 14.0, "mean_absolute_difference_in_changes_between_members_as_percent_of_their_mean_size": 2.1}, "RPBE against r²SCAN+rVV10": {"on_each_member's_sign": {"agree": 3, "disagree": 0}, "on_each_pair's_order": {"agree": 3, "disagree": 0}, "mean_difference": 0.0533, "mean_absolute_difference_as_percent_of_the_mean_size": 11.8, "mean_absolute_difference_in_changes_between_members_as_percent_of_their_mean_size": 12.8}}}, {"quantity": "the energy for the atom to leave with its ligands, in eV", "methods_and_checks": ["A model of a step in thermal atomic layer etching. Materials and reagents are varied systematically, so this pair needn't be a known or workable etch. Each value is the energy of its equation's right side less the left, so a large positive one is a very unfavourable step. What isn't in square brackets is a gas. Each gas is the one written molecule, though some would condense or form dimers, as those of Al and Ga do strongly. Plane-wave PAW DFT, with no zero-point terms. Learned potentials proposed the structures, r²SCAN+rVV10 converged them, and any other method is a single point on those. RPBE has no dispersion term, so can put a state that dispersion binds, as it does a large adsorbed molecule, far too high. This sort missed our check against the temperatures at which chlorosilanes and TiCl₄ begin to etch fluoride powders, which tests only an order. Over 17 cases, the energy of an atom's whole removal from one flat face in r²SCAN+rVV10 put 28 of 38 like pairs (74%) in the measured order, where the mark was 75% and chance gives 50%. Those cases rest on seven slabs, and no other ligand or sort of surface was tested. With two or more ligands on the atom, one search alone can miss a far lower form. "], "members": [{"member": "1", "note": "[Al with 1 NH₂] → [vacancy] + AlF₂(NH₂). With 1 NH₂, the Al atom has moved 3.4 Å from its site.", "r²SCAN+rVV10": 4.2, "HSE06-D3(BJ)": 3.91, "rev-vdW-DF2": 3.59, "RPBE": 2.41, "ωB97M-V": 4.03}, {"member": "2", "note": "[Al with 2 NH₂] → [vacancy] + AlF(NH₂)₂. With 2 NH₂, the Al atom has moved 3.4 Å from its site.", "r²SCAN+rVV10": 4.68, "HSE06-D3(BJ)": 4.45, "rev-vdW-DF2": 4.12, "RPBE": 2.83, "ωB97M-V": 4.53}, {"member": "3", "note": "[Al with 3 NH₂] → [vacancy] + Al(NH₂)₃. With 3 NH₂, the Al atom has moved 3.5 Å from its site.", "r²SCAN+rVV10": 5.21, "HSE06-D3(BJ)": 5.06, "rev-vdW-DF2": 4.69, "RPBE": 3.31, "ωB97M-V": 5.08}], "agreement": {"margin": 0.03, "all methods but RPBE": {"on_each_member's_sign": {"agree": 3, "disagree": 0}, "on_each_pair's_order": {"agree": 3, "disagree": 0}}, "all methods": {"on_each_member's_sign": {"agree": 3, "disagree": 0}, "on_each_pair's_order": {"agree": 3, "disagree": 0}}, "HSE06-D3(BJ) against r²SCAN+rVV10": {"on_each_member's_sign": {"agree": 3, "disagree": 0}, "on_each_pair's_order": {"agree": 3, "disagree": 0}, "mean_difference": -0.223, "mean_absolute_difference_as_percent_of_the_mean_size": 4.8, "mean_absolute_difference_in_changes_between_members_as_percent_of_their_mean_size": 13.9}, "rev-vdW-DF2 against r²SCAN+rVV10": {"on_each_member's_sign": {"agree": 3, "disagree": 0}, "on_each_pair's_order": {"agree": 3, "disagree": 0}, "mean_difference": -0.563, "mean_absolute_difference_as_percent_of_the_mean_size": 12.0, "mean_absolute_difference_in_changes_between_members_as_percent_of_their_mean_size": 8.9}, "ωB97M-V against r²SCAN+rVV10": {"on_each_member's_sign": {"agree": 3, "disagree": 0}, "on_each_pair's_order": {"agree": 3, "disagree": 0}, "mean_difference": -0.15, "mean_absolute_difference_as_percent_of_the_mean_size": 3.2, "mean_absolute_difference_in_changes_between_members_as_percent_of_their_mean_size": 4.0}, "RPBE against r²SCAN+rVV10": {"on_each_member's_sign": {"agree": 3, "disagree": 0}, "on_each_pair's_order": {"agree": 3, "disagree": 0}, "mean_difference": -1.85, "mean_absolute_difference_as_percent_of_the_mean_size": 39.3, "mean_absolute_difference_in_changes_between_members_as_percent_of_their_mean_size": 10.9}}}, {"quantity": "the energy of the whole removal from this site, in eV", "methods_and_checks": ["A model of a step in thermal atomic layer etching. Materials and reagents are varied systematically, so this pair needn't be a known or workable etch. Each value is the energy of its equation's right side less the left, so a large positive one is a very unfavourable step. What isn't in square brackets is a gas. Each gas is the one written molecule, though some would condense or form dimers, as those of Al and Ga do strongly. Plane-wave PAW DFT, with no zero-point terms. Learned potentials proposed the structures, r²SCAN+rVV10 converged them, and any other method is a single point on those. RPBE has no dispersion term, so can put a state that dispersion binds, as it does a large adsorbed molecule, far too high. This sort missed our check against the temperatures at which chlorosilanes and TiCl₄ begin to etch fluoride powders, which tests only an order. Over 17 cases, the energy of an atom's whole removal from one flat face in r²SCAN+rVV10 put 28 of 38 like pairs (74%) in the measured order, where the mark was 75% and chance gives 50%. Those cases rest on seven slabs, and no other ligand or sort of surface was tested. With two or more ligands on the atom, one search alone can miss a far lower form. "], "members": [{"member": "1", "note": "[surface] + NH₃ → [vacancy] + AlF₂(NH₂) + HF.", "r²SCAN+rVV10": 4.37, "HSE06-D3(BJ)": 3.99, "rev-vdW-DF2": 3.68, "RPBE": 2.66, "ωB97M-V": 4.14}, {"member": "2", "note": "[surface] + 2 NH₃ → [vacancy] + AlF(NH₂)₂ + 2 HF.", "r²SCAN+rVV10": 5.4, "HSE06-D3(BJ)": 4.95, "rev-vdW-DF2": 4.68, "RPBE": 3.68, "ωB97M-V": 5.13}, {"member": "3", "note": "[surface] + 3 NH₃ → [vacancy] + Al(NH₂)₃ + 3 HF.", "r²SCAN+rVV10": 6.57, "HSE06-D3(BJ)": 6.05, "rev-vdW-DF2": 5.8, "RPBE": 4.83, "ωB97M-V": 6.25}], "agreement": {"margin": 0.03, "all methods but RPBE": {"on_each_member's_sign": {"agree": 3, "disagree": 0}, "on_each_pair's_order": {"agree": 3, "disagree": 0}}, "all methods": {"on_each_member's_sign": {"agree": 3, "disagree": 0}, "on_each_pair's_order": {"agree": 3, "disagree": 0}}, "HSE06-D3(BJ) against r²SCAN+rVV10": {"on_each_member's_sign": {"agree": 3, "disagree": 0}, "on_each_pair's_order": {"agree": 3, "disagree": 0}, "mean_difference": -0.45, "mean_absolute_difference_as_percent_of_the_mean_size": 8.3, "mean_absolute_difference_in_changes_between_members_as_percent_of_their_mean_size": 6.4}, "rev-vdW-DF2 against r²SCAN+rVV10": {"on_each_member's_sign": {"agree": 3, "disagree": 0}, "on_each_pair's_order": {"agree": 3, "disagree": 0}, "mean_difference": -0.727, "mean_absolute_difference_as_percent_of_the_mean_size": 13.3, "mean_absolute_difference_in_changes_between_members_as_percent_of_their_mean_size": 3.6}, "ωB97M-V against r²SCAN+rVV10": {"on_each_member's_sign": {"agree": 3, "disagree": 0}, "on_each_pair's_order": {"agree": 3, "disagree": 0}, "mean_difference": -0.273, "mean_absolute_difference_as_percent_of_the_mean_size": 5.0, "mean_absolute_difference_in_changes_between_members_as_percent_of_their_mean_size": 4.1}, "RPBE against r²SCAN+rVV10": {"on_each_member's_sign": {"agree": 3, "disagree": 0}, "on_each_pair's_order": {"agree": 3, "disagree": 0}, "mean_difference": -1.72, "mean_absolute_difference_as_percent_of_the_mean_size": 31.6, "mean_absolute_difference_in_changes_between_members_as_percent_of_their_mean_size": 1.4}}}, {"quantity": "the energy of the whole removal from the bulk crystal, in eV", "methods_and_checks": ["A model of a step in thermal atomic layer etching. Materials and reagents are varied systematically, so this pair needn't be a known or workable etch. Each value is the energy of its equation's right side less the left, so a large positive one is a very unfavourable step. What isn't in square brackets is a gas. Each gas is the one written molecule, though some would condense or form dimers, as those of Al and Ga do strongly. Plane-wave PAW DFT, with no zero-point terms. Learned potentials proposed the structures, r²SCAN+rVV10 converged them, and any other method is a single point on those. RPBE has no dispersion term, so can put a state that dispersion binds, as it does a large adsorbed molecule, far too high. This sort missed our check against the temperatures at which chlorosilanes and TiCl₄ begin to etch fluoride powders, which tests only an order. Over 17 cases, the energy of an atom's whole removal from one flat face in r²SCAN+rVV10 put 28 of 38 like pairs (74%) in the measured order, where the mark was 75% and chance gives 50%. Those cases rest on seven slabs, and no other ligand or sort of surface was tested. With two or more ligands on the atom, one search alone can miss a far lower form. "], "members": [{"member": "1", "note": "[Al's share of the crystal] + NH₃ → AlF₂(NH₂) + HF.", "r²SCAN+rVV10": 4.29, "HSE06-D3(BJ)": 3.93, "rev-vdW-DF2": 3.66, "RPBE": 2.66, "ωB97M-V": 4.07}, {"member": "2", "note": "[Al's share of the crystal] + 2 NH₃ → AlF(NH₂)₂ + 2 HF.", "r²SCAN+rVV10": 5.32, "HSE06-D3(BJ)": 4.9, "rev-vdW-DF2": 4.66, "RPBE": 3.68, "ωB97M-V": 5.07}, {"member": "3", "note": "[Al's share of the crystal] + 3 NH₃ → Al(NH₂)₃ + 3 HF.", "r²SCAN+rVV10": 6.49, "HSE06-D3(BJ)": 6.0, "rev-vdW-DF2": 5.78, "RPBE": 4.82, "ωB97M-V": 6.19}], "agreement": {"margin": 0.03, "all methods but RPBE": {"on_each_member's_sign": {"agree": 3, "disagree": 0}, "on_each_pair's_order": {"agree": 3, "disagree": 0}}, "all methods": {"on_each_member's_sign": {"agree": 3, "disagree": 0}, "on_each_pair's_order": {"agree": 3, "disagree": 0}}, "HSE06-D3(BJ) against r²SCAN+rVV10": {"on_each_member's_sign": {"agree": 3, "disagree": 0}, "on_each_pair's_order": {"agree": 3, "disagree": 0}, "mean_difference": -0.423, "mean_absolute_difference_as_percent_of_the_mean_size": 7.9, "mean_absolute_difference_in_changes_between_members_as_percent_of_their_mean_size": 5.9}, "rev-vdW-DF2 against r²SCAN+rVV10": {"on_each_member's_sign": {"agree": 3, "disagree": 0}, "on_each_pair's_order": {"agree": 3, "disagree": 0}, "mean_difference": -0.667, "mean_absolute_difference_as_percent_of_the_mean_size": 12.4, "mean_absolute_difference_in_changes_between_members_as_percent_of_their_mean_size": 3.6}, "ωB97M-V against r²SCAN+rVV10": {"on_each_member's_sign": {"agree": 3, "disagree": 0}, "on_each_pair's_order": {"agree": 3, "disagree": 0}, "mean_difference": -0.257, "mean_absolute_difference_as_percent_of_the_mean_size": 4.8, "mean_absolute_difference_in_changes_between_members_as_percent_of_their_mean_size": 3.6}, "RPBE against r²SCAN+rVV10": {"on_each_member's_sign": {"agree": 3, "disagree": 0}, "on_each_pair's_order": {"agree": 3, "disagree": 0}, "mean_difference": -1.65, "mean_absolute_difference_as_percent_of_the_mean_size": 30.7, "mean_absolute_difference_in_changes_between_members_as_percent_of_their_mean_size": 1.8}}}]}